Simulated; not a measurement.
{"formula": "MgPtSc2O6", "space_group": "R-3", "property": "effective masses", "method": {"name": "r²SCAN without spin–orbit coupling or phonons, as the bare bands' conductivity masses, averaged over each edge's carriers at 300 K", "program": "The DFT code and BoltzTraP2 26.3.1"}, "notes": ["A carrier's mass is the harmonic mean over directions.", "The distance to the next band is the least at one k-point, among the states within 0.1 eV of the edge.", "Spin–orbit coupling on its heavy atoms can change the masses markedly.", "Coordinates of k are in the reciprocal axes of the conventional cell.", "The remaining notes are on the crystal's structure and ground state.", "In our tests on compounds of Rh, Ir, Pd, Pt or Au with oxygen or a halogen, the gap in r²SCAN was typically 30 to 50% narrower than HSE06's, which may itself be too wide."], "caution": "Some of these results are doubtful; see the notes after them.", "values": {"electron_mass_mₑ": 3.2, "electron_masses_by_direction_mₑ": {"in the ab plane": 8.1, "along c": 1.5}, "electron_density_of_states_mass_mₑ": 15, "effective_density_of_conduction_states_at_300_K_per_cm3": 1.5e+21, "conduction_bottom_at": "zone-boundary point k = (0, 0.5, 1)", "distance_to_the_next_conduction_band_eV": 0.0, "hole_mass_mₑ": 2.0, "hole_masses_by_direction_mₑ": {"in the ab plane": 2.1, "along c": 1.8}, "hole_density_of_states_mass_mₑ": 4.3, "effective_density_of_valence_states_at_300_K_per_cm3": 2.2e+20, "valence_top_at": "zone-boundary point k = (0, 0.5, 1)", "distance_to_the_next_valence_band_eV": 0.57}, "structure": {"cell": {"a": 5.329, "c": 13.891}, "sites": [["Mg", "3a", 0, 0, 0], ["Pt", "3b", 0, 0, 0.5], ["Sc", "6c", 0, 0, 0.2925], ["O", "18f", 0.0251, 0.3049, 0.5919]], "relaxed_in": "r²SCAN", "starting_structure": "a calculated one from the Alexandria database"}, "ground_state": {"method": "r²SCAN", "program": "dft", "energy_above_hull_meV_per_atom": 105, "magnetic_order": "none"}, "notes_on_the_results": {"on_the_method": {"known_error": "We have no test on bands as narrow as its electrons', whose masses depend strongly on the functional, and whose real carriers often hop as small polarons."}}, "run_times": {"this_property": ["r²SCAN single point with band energies, 2 runs (10 atoms, 98 k-points): 5 s (bands at 1 k-point) and 9 s (bands at 78 k-points) on 4 vCPUs (AMD EPYC).", "r²SCAN single point with band energies, 4 runs (10 atoms, 98 k-points): from 7 s to 14 s (both of those: bands at 320 k-points) on 16 vCPUs (AMD EPYC), summing to 38 s.", "BoltzTraP2, band interpolation and Boltzmann transport (10 atoms, 4 bands, 616 irreducible k-points): 11 s on 4 vCPUs (AMD EPYC).", "Together these used 12 vCPU-minutes."]}}